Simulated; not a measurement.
{"formula": "Ni5Ir", "space_group": "Cm", "property": "Mössbauer parameters", "of": {"nucleus": "193Ir"}, "method": {"name": "r²SCAN", "program": "dft", "known_error": "These runs use the DFT code's usual PAW data, as the ground state did."}, "notes": ["The hyperfine field rests on the calculated magnetic order, leaves out its orbital and dipolar parts, which can be as large, and isn't given as a value. It has hardly been tested at this nucleus, and may be several times off.", "Spin–orbit coupling is left out, which can move the gradients at and beside Ir. In our tests it moved some heavy elements' by next to nothing, and Bi's in Bi₂Se₃ by over half.", "The gradients are those of the magnetic state, whose order, uneven filling of the orbitals or slight distortion can give a site a gradient or an asymmetry that the structure's symmetry forbids.", "The remaining notes are on the crystal's structure and ground state.", "r²SCAN can give a metal moments that are too large, or that the real one lacks, and can choose the wrong order."], "values": {"sites": {"Ir": {"isomer_shift_mm_per_s": 1.11, "quadrupole_splitting_mm_per_s": -1.14, "Vzz_1e21_V_per_m2": -7.42, "asymmetry": 0.06, "Vzz_axis": "along b (towards a neighbouring Ir)", "contact_hyperfine_field_T": null}}}, "structure": {"cell": {"a": 9.267, "b": 2.555, "c": 5.956, "beta": 105.7}, "sites": [["Ni", "2a", 0, 0, 0], ["Ni", "2a", 0.0529, 0, 0.5992], ["Ni", "2a", 0.3348, 0, 0.6564], ["Ni", "2a", 0.3907, 0, 0.2777], ["Ni", "2a", 0.6661, 0, 0.3326], ["Ir", "2a", 0.7205, 0, 0.9362]], "relaxed_in": "r²SCAN", "starting_structure": "a calculated one from the Alexandria database"}, "ground_state": {"method": "r²SCAN", "program": "dft", "energy_above_hull_meV_per_atom": 57, "magnetic_order": "ferromagnetic"}, "notes_on_the_results": {"notes": ["The parameters are for atoms at rest. Velocities are for the γ ray of 73 keV. The splitting has the sign of eQVzz, for the ground level's tabulated quadrupole moment Q of +751 mb (Stone, IAEA, INDC(NDS)-0833, 2021).", "At Ir the calculation gives a contact hyperfine field of −29.8 T, counted as positive along the crystal's net spin moment.", "By Löwdin's projections in the DFT code, Ir's d orbitals hold 8.03 electrons, and dxy + dx²−y² − (dxz + dyz)/2 − dz² is +0.11, with z along the axis of Vzz. These counts move charge from anions to cations, so they compare only between sites with like neighbours, and to about 0.03 electron. A positive imbalance makes Vzz more positive, but uneven p orbitals, which aren't counted, often outweigh it.", "The isomer shift is against Ir metal, from the density at the nucleus by a straight line that is fitted to the measured shifts of 7 sites. So few sites make the known error itself unsure, and five of them are complex ions, which we calculated in salts of our own choice.", "The remaining notes are on the crystal's structure and ground state.", "Another structure of this formula, one from Alexandria in space group C2/m, lies 42 meV per atom below the crystal."]}, "run_times": {"this_property": ["r²SCAN single point with electric field gradients (6 atoms, 6,144 k-points, spin-polarised): 2.4 min on 16 vCPUs (Intel Xeon).", "r²SCAN single point with electric field gradients on a coarser k-mesh as a check (6 atoms, 3,240 k-points, spin-polarised): 4.9 min on 16 vCPUs (Intel Xeon).", "r²SCAN single point (6 atoms, 1,536 k-points, spin-polarised): 76 s on 16 vCPUs (AMD EPYC).", "Together these used 2.3 vCPU-hours."]}}